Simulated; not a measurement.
{"formula": "Ce6C2NCl3", "space_group": "C2/m", "property": "magnetic ground state among collinear orders", "method": {"name": "r²SCAN", "program": "dft", "known_error": "On compounds of Ce, Yb and the actinides in our tests, it told rightly whether a magnet has a net moment or is an antiferromagnet in 29 of 41, and gave moments to 30 of 43 that have no magnetic order. Its competing phases and elements may have used any of our builds. Put on one zero, their energies agreed within 0.13 meV per atom in nine of ten, but about one magnetic run in fifty ended in another state."}, "notes": ["The moments are spins alone, and a site's is that within a sphere whose radius is about 0.4 of its atom's shortest bond.", "A label such as Ce1 counts that element's sites, in the structure's order.", "r²SCAN leaves the 4f electron of trivalent Ce at the Fermi level, which can make an insulator a metal. A partly filled 4f shell has several states in r²SCAN, and a calculation can end in one that is up to 0.1 eV per atom above the lowest.", "r²SCAN can give a metal moments that are too large, or that the real one lacks, and can choose the wrong order.", "The moment on Ce is the spin alone, without the orbital moment, which opposes the spin and is usually larger."], "caution": "Some of these results are doubtful; see the notes after them.", "structure": {"cell": {"a": 6.459, "b": 11.183, "c": 7.449, "beta": 106.81}, "sites": [["Ce", "4i", 0.2665, 0, 0.8076], ["Ce", "8j", 0.2289, 0.165, 0.1918], ["C", "4g", 0, 0.3335, 0], ["N", "2a", 0, 0, 0], ["Cl", "2d", 0, 0.5, 0.5], ["Cl", "4h", 0, 0.1692, 0.5]], "relaxed_in": "r²SCAN", "starting_structure": "a calculated one from the Alexandria database"}, "values": {"magnetic_order": "antiferromagnetic", "kind_of_order_is_decided_in_this_method": true, "net_moment_μB_per_formula_unit": 0.0, "site_moments_μB": {"Ce1": [0.86, -0.86], "Ce2": [0.86, -0.86], "C": [0.04, -0.04]}, "list_of_orders": [{"order": "the ground state's order (spins opposed in none of the Ce2–Ce2 pairs at 3.48 Å, all of the Ce1–Ce2 pairs at 3.48 Å, all of the Ce2–Ce2 pairs at 3.51 Å, none of the Ce1–Ce1 pairs at 4.86 Å, none of the Ce2–Ce2 pairs at 5.06 Å, none of the Ce1–Ce1 pairs at 5.07 Å and none of the Ce2–Ce2 pairs at 6.13 Å)", "energy_meV_per_magnetic_atom": -11.2}, {"order": "spins opposed in none of the Ce2–Ce2 pairs at 3.48 Å, all of the Ce1–Ce2 pairs at 3.48 Å, all of the Ce2–Ce2 pairs at 3.51 Å, all of the Ce1–Ce1 pairs at 4.86 Å, none of the Ce2–Ce2 pairs at 5.06 Å, none of the Ce1–Ce1 pairs at 5.07 Å and all of the Ce2–Ce2 pairs at 6.13 Å", "energy_meV_per_magnetic_atom": -11.0}, {"order": "spins opposed in all of the Ce2–Ce2 pairs at 3.48 Å, all of the Ce1–Ce2 pairs at 3.48 Å, none of the Ce2–Ce2 pairs at 3.51 Å, none of the Ce1–Ce1 pairs at 4.86 Å, all of the Ce2–Ce2 pairs at 5.06 Å, all of the Ce1–Ce1 pairs at 5.07 Å and none of the Ce2–Ce2 pairs at 6.13 Å", "energy_meV_per_magnetic_atom": -10.3}, {"order": "spins opposed in all of the Ce2–Ce2 pairs at 3.48 Å, none of the Ce1–Ce2 pairs at 3.48 Å, none of the Ce2–Ce2 pairs at 3.51 Å, all of the Ce1–Ce1 pairs at 4.86 Å, all of the Ce2–Ce2 pairs at 5.06 Å, all of the Ce1–Ce1 pairs at 5.07 Å and all of the Ce2–Ce2 pairs at 6.13 Å", "energy_meV_per_magnetic_atom": -6.9}, {"order": "parallel spins", "energy_meV_per_magnetic_atom": 0}]}, "ground_state": {"method": "r²SCAN", "program": "dft", "energy_above_hull_meV_per_atom": 0}, "notes_on_the_results": {"notes": ["By their coarse meshes of k-points, the list's energies can be several meV off.", "Spins are opposed in all of the Ce1–Ce2 pairs at 3.47 Å and in all of the Ce2–Ce2 pairs at 3.51 Å. The spins form alternating (1 0 −1) layers, 2.8 Å apart. The pairs that N or Cl bridges at over 140° are Ce–N–Ce at 5.07 Å (180°), all parallel; and Ce–Cl–Ce at 6.14 Å (178 to 180°) and 6.16 Å (179 to 180°), all parallel.", "This is the lowest state found from 27 collinear starts. The list's distances and energies, per Ce, are from rougher runs with fewer k-points, on the structure relaxed from parallel spins. With the two compared states relaxed and with the full k-points, this state lies 11.8 meV per Ce below parallel spins. The list leaves out further states, from −9.4 up."]}}